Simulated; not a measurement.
{"formula": "K3Si(NO3)F6", "space_group": "P6_3/mmc", "property": "orbital make-up of the electronic states", "method": {"name": "r²SCAN, with Löwdin's projections of the states", "program": "our DFT code", "known_error": "In our tests on 61 crystals, our DFT code and VASP agreed within 0.05 eV on a centre and 1 point on a share nine times in ten, but another choice of orbitals often changes a share by 10 to 60% of itself, and typically moves a centre by 0.1 eV, or by 0.3 for an early metal's d and 0.7 for a metal's p."}, "notes": ["Our DFT code projects the states on free atoms' orbitals, made orthogonal by Löwdin's method, and our own script averages over energy, so counts and shares are approximate.", "A shell's centre is the mean energy of the middle 80% of its filled states, over all its element's atoms, and its marks are the means around their 10% and 90% points. Its count includes its share of the bonds, so a formally empty shell has one too.", "What a shell has below the lowest energy that is counted, as in the 2s bands of N, O and F, is left out, so its count can be short.", "Energies are from the valence-band top, and states are counted down to −12 eV, or −17 for K 3p. A shell may have gaps between its marks, so its centre is a mean and needn't be a level. Weight in a distant band can pull a mark far out, and the centre too.", "The shares of the highest filled and the lowest empty state are means over any states that are degenerate with them. Those within 0.3 eV can differ, since a flatter band nearby can outweigh that state.", "The rest of the states lies in shells that aren't named, such as most elements' outer s, or in no orbital, as between the atoms. Most metals' empty p shells aren't projected on, so their neighbours' counts and shares take in part of that weight.", "The remaining notes are on the crystal's structure and ground state.", "The gap in r²SCAN is typically 20 to 30% too narrow, by our tests."], "structure": {"cell": {"a": 5.588, "c": 14.282}, "sites": [["K", "2b", 0, 0, 0.25], ["K", "4f", "1/3", "2/3", 0.5902], ["Si", "2a", 0, 0, 0], ["N", "2c", "1/3", "2/3", 0.25], ["O", "6h", 0.4629, 0.9258, 0.25], ["F", "12k", 0.1431, 0.2862, 0.0684]], "relaxed_in": "r²SCAN", "starting_structure": "a calculated one from the Materials Project"}, "values": {"filled_shells": {"K 3p": {"electrons_per_atom": 6.0, "centre_eV": -11.31, "lower_mark_eV": -11.5, "upper_mark_eV": -11.1}, "Si 3p": {"electrons_per_atom": 0.6, "centre_eV": -5.9, "lower_mark_eV": -6.3, "upper_mark_eV": -5.6}, "N 2p": {"electrons_per_atom": 1.8, "centre_eV": -7.53, "lower_mark_eV": -7.8, "upper_mark_eV": -7.2}, "O 2p": {"electrons_per_atom": 4.5, "centre_eV": -2.94, "lower_mark_eV": -8.0, "upper_mark_eV": -0.4}, "F 2p": {"electrons_per_atom": 5.7, "centre_eV": -3.84, "lower_mark_eV": -6.2, "upper_mark_eV": -2.3}}, "shares_within_0.3_eV_of_the_valence_band_top_percent": {"O 2p": 99, "the rest": 1}, "shares_within_0.3_eV_of_the_conduction_band_bottom_percent": {"O 2p": 55, "N 2p": 39, "the rest": 6}, "shares_of_the_highest_filled_state_percent": {"O 2p": 100}, "shares_of_the_lowest_empty_state_percent": {"O 2p": 51, "N 2p": 39, "the rest": 10}}, "ground_state": {"method": "r²SCAN", "program": "our DFT code", "energy_above_hull_meV_per_atom": 0, "magnetic_order": "none"}, "notes_on_the_results": {"notes": ["The highest energy at which K 3p holds most of the states is −11.04 eV, and the next band begins 1.15 eV above that."]}, "run_times": {"this_property": ["Our DFT code, r²SCAN single point with density of states (28 atoms, 75 k-points, 576-point k-mesh for the density of states): 27 s on 16 vCPUs (AMD EPYC)."]}}